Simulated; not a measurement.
{"formula": "CdS", "space_group": "P6_3mc", "property": "a dopant's or impurity's charge states, levels and formation energy", "of": {"defect": "V on Cd's site"}, "series": ["Guests on Cd's site in CdS (P6_3mc)", "V on Cd's site in different crystals"], "results": {"r²SCAN+rVV10": {"method": {"name": "r²SCAN+rVV10 supercell at one k-point, searched from several starting structures in PBEsol, corrected for its size, and set against HSE06's band edges, with the energies of the states that are stable or nearly so from a larger supercell of 96 atoms", "program": "VASP 6.6.1 for the supercells and the alignment of the band edges, and our DFT code for the host's permittivities, gap in HSE06 and competing phases, with our own scripts for the search, the relaxations and the size correction", "known_error": "As it's run here, against 45 measured levels of 3d metals on a site (19 in Si or Ge), this method was 0.21 eV off on average, or 17% of the gap (101% at worst), and mostly too high, where guessing mid-gap is 24% off. Any that it didn't find in the gap (8) count as at its edge. That missed our pass mark, since it often mistook the change from one guest to another. As it's run here, 30 levels of 3d metals were 0.19 eV from measured ones on average, or 22% of their mean depth, and mostly too high. Any that it didn't find in the gap (1) count as at its edge. The tests of the method as it's run here weren't blind: the calculation, and our rules for which values count, were refined after results on those cases had been seen, though nothing was fitted to them. With earlier builds and no larger supercell, a blind test passed our mark on 28 levels of Ti to Cu, nearly all in tetrahedral semiconductors, whose depths were 0.18 eV from measured ones on average (21% of the mean depth), though both in gaps of over 3.5 eV were 0.8 eV too high. Formation energies were checked only for 8 interstitial 3d metals in Si, and were 0.43 eV (16%) from measured ones on average, and mostly too low.", "formation_energies": "They are VASP's, all lowered by 0.01 eV, which is our DFT code's difference from it on single points at a charge of +1, each with its own elements. That is because VASP's PAW files here are lighter."}, "values": {"host_band_gap_in_HSE06_eV": 2.23, "stable_charges": [2, 1, 0], "transition_levels": [{"charges": "+2/+1", "above_valence_band_eV": 0.15, "below_conduction_band_eV": 2.08}, {"charges": "+1/0", "above_valence_band_eV": 1.92, "below_conduction_band_eV": 0.31}], "formation_energy_with_fermi_level_at_valence_band_top_eV": {"+3": -0.54, "+2": -0.72, "+1": -0.57, "0": 1.35}, "formation_energy_with_fermi_level_in_mid_gap_eV": 0.55, "growth_for_these_energies": {"favours_the_defect": "most", "chemical_potentials_from_elements_at_0_K_eV": {"V": -1.59, "Cd": -0.47}, "in_equilibrium_with": ["solid VS from the Materials Project"]}, "unpaired_electrons": {"+2": 1, "+1": 2, "0": 3}}, "bader_charges": {"method": "Bader's partition of r²SCAN+rVV10's density in our DFT code, on VASP's structures and spins, in units of e. They are usually much smaller than formal charges.", "by_the_cell's_charge": {"+2": {"guest": 1.64, "atom_that_it_replaces": 0.94, "nearest_neighbours": [{"element": "S", "count": 4, "mean_charge": -0.91, "in_the_perfect_crystal": -0.94}]}, "+1": {"guest": 1.55, "atom_that_it_replaces": 0.94, "nearest_neighbours": [{"element": "S", "count": 4, "mean_charge": -0.99, "in_the_perfect_crystal": -0.94}]}, "0": {"guest": 1.35, "atom_that_it_replaces": 0.94, "nearest_neighbours": [{"element": "S", "count": 4, "mean_charge": -1.03, "in_the_perfect_crystal": -0.94}]}}}, "second_code": {"method": "Our DFT code repeated the stable states in r²SCAN+rVV10 as single points on VASP's structures and spins, with its own PAW files and its own energies of the elements. It then searched each for a lower electronic state, with the spin free and the atoms held. The structures, the band edges, any change in a larger supercell and any hydrogen-like estimate are taken from the first calculation, so those aren't checked.", "levels_above_valence_band": {"(+2/+1)": {"VASP_eV": 0.15, "dft_eV": 0.17, "difference_as_percent_of_the_gap": 0.8}, "(+1/0)": {"VASP_eV": 1.92, "dft_eV": 1.93, "difference_as_percent_of_the_gap": 0.7}}, "formation_energy_from_the_elements_in_mid_gap": {"VASP_eV": -0.57, "dft_eV": -0.57, "difference_as_percent": -0.9}, "search_by_charge": {"+2": "It found no state more than 0.05 eV lower.", "+1": "It found no state more than 0.05 eV lower.", "0": "It found no state more than 0.05 eV lower."}}}, "HSE06": {"method": {"name": "HSE06 supercell at one k-point, with the atoms relaxed from where r²SCAN+rVV10 left them after a search in PBEsol, and corrected for its size, with r²SCAN+rVV10's changes of energy in a larger supercell of 96 atoms", "program": "Our DFT code, after the semilocal runs in VASP 6.6.1, with our own scripts for the search, the relaxations and the size correction", "known_error": "As it's run here, against 45 measured levels of 3d metals on a site (19 in Si or Ge), this method was 0.18 eV off on average, or 16% of the gap (101% at worst), where guessing mid-gap is 24% off. Any that it didn't find in the gap (7) count as at its edge. That missed our pass mark, since it often mistook the change from one guest to another. As it's run here, 30 levels of 3d metals were 0.18 eV from measured ones on average, or 21% of their mean depth. Any that it didn't find in the gap (5) count as at its edge. The tests of the method as it's run here weren't blind: the calculation, and our rules for which values count, were refined after results on those cases had been seen, though nothing was fitted to them."}, "values": {"host_band_gap_eV": 2.23, "stable_charges": [1, 0], "transition_levels": [{"charges": "+1/0", "above_valence_band_eV": 1.79, "below_conduction_band_eV": 0.44}], "capture_of_a_carrier": {"charge_before": 0, "captures": "hole", "zero_phonon_line_eV": 1.79, "relaxation_energy_eV": 0.52, "mean_phonon_energy_meV": 34, "huang_rhys_factor": 15.3, "classical_barrier_to_nonradiative_capture_eV": 0.78, "emission_peak_if_radiative_eV": 1.27, "emission_width_at_300_K_eV": 0.41}}}, "DD-RSH-CAM": {"method": {"name": "DD-RSH-CAM supercell at one k-point, with the atoms relaxed from where r²SCAN+rVV10 left them after a search in PBEsol, and corrected for its size, with r²SCAN+rVV10's changes of energy in a larger supercell of 96 atoms", "program": "Our DFT code, after the semilocal runs in VASP 6.6.1, with our own scripts for the search, the relaxations and the size correction", "known_error": "As it's run here, against 42 measured levels of 3d metals on a site (19 in Si or Ge), this method was 0.23 eV off on average, or 19% of the gap (89% at worst), where guessing mid-gap is 24% off. Any that it didn't find in the gap (7) count as at its edge. That missed our pass mark, since it often mistook the change from one guest to another. It gave no value for 3 more. As it's run here, 27 levels of 3d metals were 0.44 eV from measured ones on average, or 51% of their mean depth. We count that as a miss. Any that it didn't find in the gap (7) count as at its edge. It gave no value for 3 more, which may be the harder ones. The tests of the method as it's run here weren't blind: the calculation, and our rules for which values count, were refined after results on those cases had been seen, though nothing was fitted to them."}, "values": {"host_band_gap_eV": 2.81, "stable_charges": [1, 0], "transition_levels": [{"charges": "+1/0", "above_valence_band_eV": 1.93, "below_conduction_band_eV": 0.88}], "capture_of_a_carrier": {"charge_before": 0, "captures": "hole", "zero_phonon_line_eV": 1.93, "relaxation_energy_eV": 0.64, "mean_phonon_energy_meV": 35, "huang_rhys_factor": 18.1, "classical_barrier_to_nonradiative_capture_eV": 0.66, "emission_peak_if_radiative_eV": 1.3, "emission_width_at_300_K_eV": 0.46}}}}, "formation_energy_from_the_elements_in_mid_gap": {"about": "The guest comes from its element at 0 K, and any atom that it replaces returns to its own, so no compound limits their chemical potentials. The Fermi level is in the middle of HSE06's gap, and each method has its own lowest charge there. The elements have r²SCAN's structures and magnetic orders in each method, but for weak moments and moves worth under 0.05 eV, and any change that r²SCAN found in a larger supercell is added in each. Unless it's noted otherwise, the r²SCAN and rev-vdW-DF2 values are VASP's, shifted by our DFT code's difference from it on single points in r²SCAN. The HSE06 value comes from the same code and supercells as its levels, with no dispersion forces. The rev-vdW-DF2 value comes from single points in VASP on r²SCAN's structures and spins, at each charge within 0.5 eV of the lowest in r²SCAN. HSE06's and rev-vdW-DF2's formation energies haven't been checked against measurements. HSE06's value rests on elemental V, and a hybrid is poorly suited to a metal with partly filled d bands.", "r²SCAN+rVV10": {"program": "VASP, shifted towards our DFT code", "charge": 1, "energy_eV": -0.57}, "HSE06": {"program": "our DFT code", "charge": 1, "energy_eV": -1.32, "by_charge_with_fermi_level_at_valence_band_top_eV": {"+1": -2.43, "0": -0.64}}, "rev-vdW-DF2": {"program": "VASP, shifted towards our DFT code", "charge": 1, "energy_eV": -0.13}, "agreement": {"on_the_sign": "they agree", "spread_eV": 1.19, "spread_as_percent_of_the_mean_size": 177}}, "explaining_quantities": {"about": "These are for the first supercell, and the charges that came out stable, except those whose energy is only an estimate. Each functional relaxes from the last one's structure, and stops once it's predicted to gain under 8 meV more (16 in r²SCAN, after its first step), so distances may be a few hundredths of an Å off its own minimum, or still the last one's. One k-point can split bonds that should be equal, by as much as 6% for a soft centre in a narrow gap, and so a splitting of that size doesn't show a real distortion. A guest's move off its site may be false too. Orbitals are Kohn–Sham ones at the supercell's one k-point, which misses the band edges, and count from that functional's own valence-band top with no correction for the cell's charge, so they aren't transition levels. The nearest atoms needn't all be bonded.", "host_band_edges_on_r²SCAN+rVV10's_structure_with_the_mean_potentials_aligned": {"r²SCAN+rVV10": {"valence_band_top_eV": 0.0, "conduction_band_bottom_eV": 1.6}, "HSE06": {"valence_band_top_eV": -0.38, "conduction_band_bottom_eV": 1.85}}, "host_static_permittivity_in_r²SCAN_principal_values": [8.5, 8.5, 9.1], "r²SCAN+rVV10": {"moments_and_shares": "within VASP's atomic spheres", "nearest_atoms_of_the_replaced_atom_Å": {"S": [2.53, 2.53, 2.53, 2.54]}, "by_charge": {"+2": {"no_atom_moved_in_this_functional": true, "nearest_atoms_Å": {"S": [2.25, 2.25, 2.25, 2.25]}, "guest_off_its_site_Å": 0.01, "largest_move_of_a_host_atom_Å": 0.3, "the_cell's_moment_μB": 1, "moment_on_the_guest_μB": 1.07, "highest_filled_orbital": {"eV": 0.04, "percent_on_the_guest": 69}, "lowest_empty_orbital": {"eV": 0.48, "percent_on_the_guest": 77}}, "+1": {"no_atom_moved_in_this_functional": true, "nearest_atoms_Å": {"S": [2.32, 2.32, 2.32, 2.33]}, "guest_off_its_site_Å": 0.02, "largest_move_of_a_host_atom_Å": 0.22, "the_cell's_moment_μB": 2, "moment_on_the_guest_μB": 1.84, "highest_filled_orbital": {"eV": 0.23, "percent_on_the_guest": 73}, "lowest_empty_orbital": {"eV": 1.86, "percent_on_the_guest": 73}}, "0": {"nearest_atoms_Å": {"S": [2.41, 2.41, 2.41, 2.42]}, "guest_off_its_site_Å": 0.13, "largest_move_of_a_host_atom_Å": 0.21, "the_cell's_moment_μB": 3, "moment_on_the_guest_μB": 2.46, "highest_filled_orbital": {"eV": 1.67, "percent_on_the_guest": 80}, "lowest_empty_orbital": {"eV": 2.51, "percent_on_the_guest": 2}}}}, "HSE06": {"moments_and_shares": "Hirshfeld's and Voronoi's, in our DFT code", "nearest_atoms_of_the_replaced_atom_Å": {"S": [2.53, 2.53, 2.53, 2.54]}, "by_charge": {"+1": {"nearest_atoms_Å": {"S": [2.34, 2.34, 2.34, 2.35]}, "guest_off_its_site_Å": 0.01, "largest_move_of_a_host_atom_Å": 0.2, "the_cell's_moment_μB": 2, "moment_on_the_guest_μB": 1.9, "highest_filled_orbital": {"eV": -0.27, "percent_on_the_guest": 7}, "lowest_empty_orbital": {"eV": 2.65, "percent_on_the_guest": 52}}, "0": {"nearest_atoms_Å": {"S": [2.44, 2.44, 2.45, 2.45]}, "guest_off_its_site_Å": 0.12, "largest_move_of_a_host_atom_Å": 0.17, "the_cell's_moment_μB": 3, "moment_on_the_guest_μB": 2.67, "highest_filled_orbital": {"eV": 1.2, "percent_on_the_guest": 64}, "lowest_empty_orbital": {"eV": 3.17, "percent_on_the_guest": 1}}}}, "DD-RSH-CAM": {"moments_and_shares": "Hirshfeld's and Voronoi's, in our DFT code", "nearest_atoms_of_the_replaced_atom_Å": {"S": [2.53, 2.53, 2.53, 2.54]}, "by_charge": {"+1": {"nearest_atoms_Å": {"S": [2.35, 2.35, 2.35, 2.36]}, "guest_off_its_site_Å": 0.01, "largest_move_of_a_host_atom_Å": 0.19, "the_cell's_moment_μB": 2, "moment_on_the_guest_μB": 1.93, "highest_filled_orbital": {"eV": -0.3, "percent_on_the_guest": 1}, "lowest_empty_orbital": {"eV": 3.5, "percent_on_the_guest": 34}}, "0": {"nearest_atoms_Å": {"S": [2.47, 2.47, 2.47, 2.48]}, "guest_off_its_site_Å": 0.12, "largest_move_of_a_host_atom_Å": 0.14, "the_cell's_moment_μB": 3, "moment_on_the_guest_μB": 2.74, "highest_filled_orbital": {"eV": 0.52, "percent_on_the_guest": 50}, "lowest_empty_orbital": {"eV": 3.8, "percent_on_the_guest": 1}}}}}, "structure": {"host": {"relaxed_in": "r²SCAN+rVV10", "relaxed_by": "our DFT code", "cell": {"a": 4.144, "c": 6.736}, "sites": [["Cd", "2b", "1/3", "2/3", 0], ["S", "2b", "1/3", "2/3", 0.3768]], "starting_structure": "a measured one from the Crystallography Open Database"}, "defect_in_r²SCAN+rVV10": {"supercell_vectors_Å": [[8.287, 0.0, -6.736], [-4.144, 7.177, -6.736], [4.144, 7.177, 6.736]], "the_16_nearest_atoms_from_the_guest_by_charge_Å": {"+2": [["S", 1.83, -1.08, -0.73], ["S", -1.84, -1.05, -0.75], ["S", 0.0, 2.12, -0.74], ["S", 0.02, 0.0, 2.25], ["Cd", -2.08, -1.22, 3.34], ["Cd", -2.03, -1.17, -3.4], ["Cd", 0.01, 2.44, 3.34], ["Cd", 0.03, 2.36, -3.41], ["Cd", 2.06, -1.18, -3.41], ["Cd", 2.14, -1.2, 3.35], ["Cd", -2.12, 3.58, -0.01], ["Cd", 2.12, 3.58, 0.04], ["Cd", -4.16, 0.03, 0.05], ["Cd", 4.16, 0.04, -0.01], ["Cd", 2.05, -3.63, 0.05], ["Cd", -2.05, -3.63, -0.01]], "+1": [["S", 0.01, 2.19, -0.75], ["S", -1.9, -1.09, -0.76], ["S", 1.9, -1.1, -0.75], ["S", 0.02, 0.01, 2.33], ["Cd", -2.03, -1.17, -3.36], ["Cd", -2.05, -1.19, 3.34], ["Cd", 0.03, 2.37, -3.36], ["Cd", 2.06, -1.18, -3.35], ["Cd", 0.01, 2.41, 3.34], ["Cd", 2.1, -1.18, 3.34], ["Cd", -4.12, 0.02, 0.04], ["Cd", 2.09, 3.56, 0.04], ["Cd", -2.08, 3.57, -0.01], ["Cd", -2.04, -3.59, -0.01], ["Cd", 4.13, 0.02, -0.01], ["Cd", 2.05, -3.59, 0.04]], "0": [["S", -2.03, -1.12, -0.66], ["S", -0.16, 2.31, -0.67], ["S", 1.92, -1.27, -0.71], ["S", -0.09, 0.0, 2.42], ["Cd", -0.09, 2.37, -3.23], ["Cd", 1.99, -1.23, -3.27], ["Cd", 4.03, -0.04, 0.06], ["Cd", 1.94, 3.54, 0.12], ["Cd", -2.13, -1.2, -3.22], ["Cd", 1.94, -1.18, 3.4], ["S", -0.08, -0.01, -4.11], ["Cd", -0.1, 2.34, 3.41], ["Cd", -2.16, -3.57, 0.05], ["Cd", 1.98, -3.68, 0.11], ["Cd", -2.12, -1.19, 3.41], ["Cd", -4.2, -0.03, 0.1]]}}}, "notes": {"on all the methods": ["Charges from +3 to −1 were calculated, in a supercell of 48 atoms whose images lie 10.7 Å apart. There, at one mean-value k-point, away from Γ, VASP relaxed 41 defect structures with PBEsol, and then, with r²SCAN+rVV10, the best at each charge that the defect held. A relaxation stops, often at its first step in the second functional, once it is predicted to gain under 4 meV more in the first or 8 meV in the second (16 after its first step), and that gain is counted. One that runs out of steps may have up to 50 meV left. The size correction (after Kumagai and Oba) uses a static permittivity of 8.5 to 9.1 by axis. Of the structures in PBEsol, 16 began from random distortions, at charges of +3, +2, +1 and 0. Where PBEsol left other forms near the best there, the lowest few were relaxed in r²SCAN+rVV10 too. That stage found no clearly lower state that is counted.", "Only the nearest neighbours are listed, so longer bonds may be left out.", "Every value leaves out spin–orbit coupling, which in r²SCAN+rVV10 hardly changes the host's gap.", "The host was relaxed with its symmetry kept. On a coarser k-mesh that both codes took, VASP's gap with the supercell's PAW files differs from our DFT code's in HSE06 by −0.007 eV (−0.3%), and in DD-RSH-CAM by +0.011 eV (+0.4%).", "DD-RSH-CAM's share of exact exchange comes from the electronic permittivity in r²SCAN, and wasn't made self-consistent. Fitted to the screening in the random-phase approximation on r²SCAN's bands, its inverse range is 1.25 Å⁻¹.", "The search can still miss a lower structure. In 91 settled defects of a random sample, twelve further random starting structures at each charge that they held lowered the least energy at some Fermi level by over 0.1 eV in 11, in r²SCAN's first supercell. The median of those falls was 0.4 eV (17% of the gap), and the largest 1.9 eV. Counting unstable charges too, 27 of 424 states fell by over 0.1 eV. This record's values include no such further random structures.", "To scale any error here, 0.1 eV is 4.5% of this crystal's gap in HSE06. The tests and other runs of ours that the methods' notes cite mostly used earlier builds of the programs."], "on r²SCAN+rVV10": ["Aligned by the mean electrostatic potential, HSE06's valence-band top lies 0.38 eV below r²SCAN+rVV10's, and its conduction-band bottom 0.26 eV above r²SCAN+rVV10's, whose gap is 1.60 eV with the supercell's settings. Unless it is said below, a deep level stays put while those edges move, so its depth changes by that edge's shift.", "With r²SCAN+rVV10, VASP also relaxed the states that are stable or nearly so in a larger supercell, of 96 atoms whose images lie 13.5 Å apart, and corrected them likewise. That changed their energies by +0.02 eV at +3, +0.01 eV at +2, 0.00 eV at +1 and +0.04 eV at 0. The results include those changes, while the structures and the relaxation that follows a capture are the first cell's. Any other charge takes the change of the nearest one that was repeated. Counting from the valence-band top, the first cell alone gave (+2/+1) at 0.16 eV; (+1/0) at 1.88 eV.", "At a charge of +2, with one unpaired electron and 84% of the atoms' spin on one V, it has 4 S at 2.25 Å, where Cd had 4 S at 2.53 Å. At a charge of +1, with two unpaired electrons and 91% of the atoms' spin on one V, it has 4 S at 2.32 Å, where Cd had 4 S at 2.53 Å. At a charge of 0, with three unpaired electrons and 92% of the atoms' spin on one V, it has 4 S at 2.41 Å, where Cd had 4 S at 2.53 Å.", "Of that relaxation, 0.12 eV is the correction for the cell's size, mostly for the ions' polarisation beyond it. The motion and its forces are only those within the cell. By the forces that set off that motion, the phonons' mean energy is 32 meV, and so the Huang–Rhys factor is 11. That makes the band 0.26 eV wide at half its height in the cold, and 0.34 eV at 300 K. The two states' parabolas cross 1.6 eV up, which is the classical barrier to capture without light. Any error in HSE06's gap passes into these energies. Stiff modes rule the phonons' mean energy, so the Huang–Rhys factor is a lower bound. This isn't the light of a transition within V's own d or f shells, which wasn't calculated. In our tests of an earlier version of this method in GaN, emission peaks were 0.15 to 0.9 eV too low, or 4 to 26% of its gap.", "Where V has a partly filled d or f shell, its levels are less sure, since r²SCAN misplaces such a shell. That near the valence-band top, and at so high a charge, (+2/+1) may not lie in the gap at all, given the error of the correction for the cell's size.", "With the Fermi level less than 0.57 eV above the valence-band top its energy is below zero, so it would form until it had pushed the Fermi level back.", "At a charge of +3, where it isn't stable, the last carriers may be the band's own, which only so small a cell holds near the defect. The size correction reaches 1.6 eV in the first supercell, so the energy at a charge of +3 is less sure. The level (+2/+1) lies inside r²SCAN's own valence band, and would leave the gap if it moved with that edge to HSE06's.", "The chemical potentials rest on energies at 0 K in r²SCAN+rVV10, by our DFT code, of the elements, the host and any competing phases, each relaxed within its symmetry and searched for lower magnetic states in small cells. Those phases were picked from lists of known and predicted crystals by earlier calculations and learned potentials' estimates, so one may have been missed. Unmeasured cells that seem to be only the host with a little of the guest weren't counted.", "The formation energy depends only on the difference between the two chemical potentials, and other pairs may give the same."], "on HSE06": ["Our DFT code then relaxed the perfect cell and four of the defect's structures in HSE06, on the same lattice but without dispersion forces. The perfect cell's atoms hardly moved. The valence-band top and the gap of 2.23 eV are HSE06's by our DFT code for the crystal's own cell, whose atoms were relaxed likewise, but on a k-mesh and with its symmetry kept. That hardly changed the gap.", "At each structure's end our DFT code searched for a lower electronic state, with the net spin free. The atoms were held in that search, so it can miss a state that is lower only once they have moved. For the states that count it found none more than 0.03 eV lower.", "With r²SCAN+rVV10, VASP also relaxed the states that are stable or nearly so in a larger supercell, of 96 atoms whose images lie 13.5 Å apart, and corrected them likewise. That changed their energies by +0.02 eV at +3, +0.01 eV at +2, 0.00 eV at +1 and +0.04 eV at 0. HSE06 wasn't run in that cell, and its energies at those charges are given the same changes. Any other charge takes the change of the nearest one that was repeated.", "As the Fermi level rises through the gap, the defect's charge goes from +1 to 0. (+1/0) lies 1.79 eV above the valence-band top and 0.44 eV below the conduction-band bottom. No negative state was found to be stable in the gap.", "At a charge of +1, with two unpaired electrons and 95% of the atoms' spin on one V, it has 4 S at 2.34 Å, where Cd had 4 S at 2.53 Å. At a charge of 0, with three unpaired electrons and 89% of the atoms' spin on one V, it has 4 S at 2.45 Å, where Cd had 4 S at 2.53 Å.", "The defect's own relaxation in HSE06 gained 0.04 eV at +3, 0.01 eV at +2, 0.01 eV at +1 and 0.02 eV at 0.", "At a charge of 0 the defect can capture a hole from the valence-band top, which frees 1.79 eV. The atoms then move, by 2.8 amu^½ Å in mass-weighted distance, and give 0.52 eV to phonons, so the emission peaks at 1.27 eV. Of that relaxation, 0.14 eV is the correction for the cell's size, mostly for the ions' polarisation beyond it. The motion and its forces are only those within the cell. By the forces that set off that motion, the phonons' mean energy is 34 meV, and so the Huang–Rhys factor is 15. That makes the band 0.31 eV wide at half its height in the cold, and 0.41 eV at 300 K. The two states' parabolas cross 0.78 eV up, which is the classical barrier to capture without light. Any error in HSE06's gap passes into these energies. Stiff modes rule the phonons' mean energy, so the Huang–Rhys factor is a lower bound. This isn't the light of a transition within V's own d or f shells, which wasn't calculated. This hybrid's light, as it's calculated here, wasn't checked against measurement.", "Where V has a partly filled d or f shell, its levels are less sure, since its starting structures and spins come from semilocal functionals, and a hybrid too can misplace such a shell."], "on DD-RSH-CAM": ["Our DFT code then relaxed the perfect cell and four of the defect's structures in DD-RSH-CAM, on the same lattice but without dispersion forces. The perfect cell's atoms hardly moved. The valence-band top and the gap of 2.81 eV are DD-RSH-CAM's by our DFT code for the crystal's own cell, whose atoms were relaxed likewise, but on a k-mesh and with its symmetry kept. That hardly changed the gap. DD-RSH-CAM's share of exact exchange falls from 100% at short range to 18% at long range, which is the inverse of the crystal's electronic permittivity, and is half way between at 0.4 Å.", "At each structure's end our DFT code searched for a lower electronic state, with the net spin free. The atoms were held in that search, so it can miss a state that is lower only once they have moved. For the states that count it found none more than 0.03 eV lower.", "With r²SCAN+rVV10, VASP also relaxed the states that are stable or nearly so in a larger supercell, of 96 atoms whose images lie 13.5 Å apart, and corrected them likewise. That changed their energies by +0.02 eV at +3, +0.01 eV at +2, 0.00 eV at +1 and +0.04 eV at 0. DD-RSH-CAM wasn't run in that cell, and its energies at those charges are given the same changes. Any other charge takes the change of the nearest one that was repeated.", "As the Fermi level rises through the gap, the defect's charge goes from +1 to 0. (+1/0) lies 1.93 eV above the valence-band top and 0.88 eV below the conduction-band bottom. No negative state was found to be stable in the gap.", "That puts (+2/+1) 2.08 eV and (+1/0) 0.31 eV below HSE06's conduction-band bottom.", "At a charge of +1, with two unpaired electrons and 96% of the atoms' spin on one V, it has 4 S at 2.35 Å, where Cd had 4 S at 2.53 Å. At a charge of 0, with three unpaired electrons and 91% of the atoms' spin on one V, it has 4 S at 2.47 Å, where Cd had 4 S at 2.53 Å.", "The defect's own relaxation in DD-RSH-CAM gained 0.08 eV at +3, 0.01 eV at +2, 0.02 eV at +1 and 0.06 eV at 0.", "At a charge of 0 the defect can capture a hole from the valence-band top, which frees 1.93 eV. The atoms then move, by 2.9 amu^½ Å in mass-weighted distance, and give 0.64 eV to phonons, so the emission peaks at 1.30 eV. Of that relaxation, 0.14 eV is the correction for the cell's size, mostly for the ions' polarisation beyond it. The motion and its forces are only those within the cell. By the forces that set off that motion, the phonons' mean energy is 35 meV, and so the Huang–Rhys factor is 18. That makes the band 0.35 eV wide at half its height in the cold, and 0.46 eV at 300 K. The two states' parabolas cross 0.66 eV up, which is the classical barrier to capture without light. Any error in DD-RSH-CAM's gap passes into these energies. Stiff modes rule the phonons' mean energy, so the Huang–Rhys factor is a lower bound. This isn't the light of a transition within V's own d or f shells, which wasn't calculated. This hybrid's light, as it's calculated here, wasn't checked against measurement.", "Where V has a partly filled d or f shell, its levels are less sure, since its starting structures and spins come from semilocal functionals, and a hybrid too can misplace such a shell."]}, "run_times": ["HSE06 single point, with a search for lower states, in our DFT code, 2 runs (48 atoms): 313 to 599 s each on 8 vCPUs (Intel Xeon).", "HSE06 relaxation, with a search for lower states, in our DFT code, 5 runs (48 atoms): 149 to 1,167 s each on 8 vCPUs (AMD EPYC, Intel Xeon).", "HSE06 band edges of the host in our DFT code (4 atoms): 19 s on 16 vCPUs (Intel Xeon).", "HSE06 relaxation of the host's own cell in our DFT code (4 atoms): 7 s on 8 vCPUs (AMD EPYC).", "DD-RSH-CAM single point, with a search for lower states, in our DFT code, 2 runs (48 atoms): 249 to 492 s each on 8 vCPUs (AMD EPYC, Intel Xeon).", "DD-RSH-CAM relaxation, with a search for lower states, in our DFT code, 5 runs (48 atoms): 168 to 2,394 s each on 8 vCPUs (AMD EPYC, Intel Xeon).", "DD-RSH-CAM band edges of the host in our DFT code (4 atoms): 16 s on 16 vCPUs (Intel Xeon).", "DD-RSH-CAM relaxation of the host's own cell in our DFT code (4 atoms): 24 s on 8 vCPUs (Intel Xeon).", "HSE06 single point of a reference in our DFT code, 2 runs (1 to 2 atoms): 14 to 22 s each on 8 vCPUs (AMD EPYC).", "r²SCAN+rVV10 single point, with a search for lower states, in our DFT code, 4 runs (48 atoms): 30 to 190 s each on 8 vCPUs (AMD EPYC, Intel Xeon).", "r²SCAN+rVV10 single point of a reference in our DFT code, 2 runs (1 to 2 atoms): 3 to 4 s each on 8 vCPUs (AMD EPYC)."]}